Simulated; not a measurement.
{"material": "Ag(111) on VSi₂(11−21) (C40 structure)", "family": "metal films on silicides and a germanide", "design": {"metal": "Ag(111)", "substrate": "VSi2(11-21)"}, "interface": "Ag(111) on VSi₂(11−21) (C40 structure)", "metal_structure": "fcc", "model": "A clean film on a clean face, at 0 K. It is strained to a common cell with at least six of its atoms to a layer, and never to a smaller one or a multiple of that, even where the two lattices match, so it usually meets the face at many different sites. The work of adhesion is the work to part them, or twice the metal's surface energy if that is less. The contact angle follows from it by the Young–Dupré equation.", "method": "r²SCAN+rVV10 with PAW at 450 eV, in the DFT code. The learned potential PET-MAD searched for the face's reconstruction and the film's placing, and DFT relaxed the lowest that it found, with the ceramic's lower half held and the film's outer layers rigid. There is no dipole correction. Each material's crystal and surface energy, and an insulator's band edges, were calculated once beforehand, and aren't among this design's timed runs.", "check_against_measurements": {"summary": "No measurement of wetting was found for these crystals, so the values are unchecked. On insulating oxides and halides, the same method's changes were 0.73 J/m² off, against 0.84 for predicting none.", "properties": {}}, "work_of_adhesion_J_per_m2": 2.13, "work_to_part_J_per_m2": 2.13, "work_to_part_before_sides_relax_J_per_m2": 2.21, "work_to_part_by_PET_MAD_J_per_m2": 1.79, "contact_angle_degrees": 44, "metal_surface_energy_J_per_m2": 1.24, "ceramic_surface_energy_mean_of_both_faces_J_per_m2": 2.32, "first_layer_above_highest_ceramic_atom_angstrom": 2.13, "first_layer_to_nearest_ceramic_atom": {"Ag–Si": {"least_angstrom": 2.5, "mean_angstrom": 2.62}, "Ag–V": {"least_angstrom": 2.72, "mean_angstrom": 3.04}}, "in_the_top_angstrom_of_a_cell_of_the_bare_face": "6 Si and 3 V", "area_angstrom2": 52.6, "film_principal_strains": [0.0273, 0.0166], "angle_as_laid_between_film_shortest_in_plane_bond_and_face_shortest_repeat_degrees": 18.9, "k_mesh": [4, 4, 1], "crystals": ["VSi₂ is indexed in P6422, with a = 4.522 Å, c = 6.320 Å, as DFT relaxed it. It started from the Crystallography Open Database's entry 1532198, which PET-MAD relaxed first."], "structure_relaxed_by_PET_MAD": {"cell_angstrom": [[-7.771, 0.0, 0.0], [-3.825, -6.765, 0.0], [0.0, 0.0, 27.286]], "elements": ["Si", "V", "Si", "Si", "Si", "V", "Si", "V", "Si", "Si", "V", "Si", "V", "Si", "Si", "Si", "V", "Si", "Si", "V", "Si", "V", "Si", "Si", "Si", "V", "Si", "Si", "V", "Si", "Si", "Si", "V", "Si", "V", "Si", "Ag", "Ag", "Ag", "Ag", "Ag", "Ag", "Ag", "Ag", "Ag", "Ag", "Ag", "Ag", "Ag", "Ag", "Ag", "Ag", "Ag", "Ag", "Ag", "Ag", "Ag", "Ag", "Ag", "Ag", "Ag", "Ag", "Ag", "Ag"], "positions_angstrom": [[-5.158, -2.202, 5.5], [-3.804, -4.466, 5.677], [-10.249, -6.677, 5.608], [-9.19, -3.807, 5.838], [-7.806, -6.336, 5.809], [-2.78, -1.728, 5.96], [-6.161, -4.355, 6.171], [-7.49, -2.092, 6.332], [-4.861, -6.68, 6.147], [-10.246, -5.252, 7.633], [-5.14, -0.741, 7.686], [-3.84, -2.975, 7.723], [-7.857, -4.631, 7.926], [-2.732, -0.155, 7.974], [-1.468, -2.354, 8.036], [-7.526, -0.596, 8.348], [-4.88, -5.114, 8.372], [-6.181, -2.867, 8.396], [-3.811, -1.468, 9.778], [-2.493, -3.732, 9.816], [-8.948, -5.938, 9.823], [-1.44, -0.874, 10.204], [-7.868, -3.165, 10.15], [-6.585, -5.351, 10.111], [-4.882, -3.595, 10.442], [-6.18, -1.346, 10.526], [-3.539, -5.886, 10.527], [-8.906, -4.488, 11.984], [-7.644, -6.701, 11.891], [-2.52, -2.196, 11.964], [-5.298, -6.049, 12.256], [-7.859, -1.743, 12.288], [-6.532, -3.87, 12.205], [-10.07, -6.545, 12.634], [-3.573, -4.326, 12.497], [-4.844, -2.099, 12.625], [-16.917, -10.314, 14.792], [-14.148, -9.377, 14.689], [-19.181, -8.421, 14.778], [-16.396, -7.365, 14.754], [-17.522, -13.194, 14.673], [-22.523, -12.308, 14.895], [-19.705, -11.28, 14.628], [-18.624, -10.001, 17.082], [-15.824, -9.015, 17.091], [-13.094, -8.036, 17.046], [-18.069, -7.125, 17.127], [-19.145, -12.872, 17.072], [-16.4, -11.923, 17.126], [-21.359, -10.946, 17.082], [-20.28, -9.658, 19.433], [-17.513, -8.692, 19.433], [-14.746, -7.725, 19.433], [-11.979, -6.759, 19.433], [-20.808, -12.558, 19.433], [-18.042, -11.591, 19.433], [-15.275, -10.625, 19.433], [-16.943, -10.302, 21.786], [-14.176, -9.336, 21.786], [-19.181, -8.37, 21.786], [-16.414, -7.403, 21.786], [-17.472, -13.202, 21.786], [-22.477, -12.235, 21.786], [-19.71, -11.269, 21.786]]}, "structure_relaxed_by_DFT": {"cell_angstrom": [[-7.771, 0.0, 0.0], [-3.825, -6.765, 0.0], [0.0, 0.0, 27.286]], "elements": ["Si", "V", "Si", "Si", "Si", "V", "Si", "V", "Si", "Si", "V", "Si", "V", "Si", "Si", "Si", "V", "Si", "Si", "V", "Si", "V", "Si", "Si", "Si", "V", "Si", "Si", "V", "Si", "Si", "Si", "V", "Si", "V", "Si", "Ag", "Ag", "Ag", "Ag", "Ag", "Ag", "Ag", "Ag", "Ag", "Ag", "Ag", "Ag", "Ag", "Ag", "Ag", "Ag", "Ag", "Ag", "Ag", "Ag", "Ag", "Ag", "Ag", "Ag", "Ag", "Ag", "Ag", "Ag"], "positions_angstrom": [[-5.158, -2.202, 5.5], [-3.804, -4.466, 5.677], [-10.249, -6.677, 5.608], [-9.19, -3.807, 5.838], [-7.806, -6.336, 5.809], [-2.78, -1.728, 5.96], [-6.161, -4.355, 6.171], [-7.49, -2.092, 6.332], [-4.861, -6.68, 6.147], [-10.246, -5.252, 7.633], [-5.14, -0.741, 7.686], [-3.84, -2.975, 7.723], [-7.857, -4.631, 7.926], [-2.732, -0.155, 7.974], [-1.468, -2.354, 8.036], [-7.526, -0.596, 8.348], [-4.88, -5.114, 8.372], [-6.181, -2.867, 8.396], [-3.812, -1.478, 9.782], [-2.5, -3.733, 9.826], [-8.945, -5.945, 9.823], [-1.453, -0.89, 10.232], [-7.873, -3.161, 10.168], [-6.598, -5.347, 10.125], [-4.885, -3.592, 10.435], [-6.178, -1.34, 10.517], [-3.55, -5.884, 10.514], [-8.915, -4.507, 11.985], [-7.663, -6.719, 11.873], [-2.514, -2.221, 11.997], [-5.306, -6.072, 12.23], [-7.834, -1.751, 12.278], [-6.512, -3.881, 12.239], [-10.075, -6.522, 12.59], [-3.586, -4.32, 12.498], [-4.836, -2.097, 12.585], [-16.886, -10.329, 14.754], [-14.12, -9.377, 14.671], [-19.143, -8.442, 14.762], [-16.377, -7.388, 14.72], [-17.512, -13.203, 14.64], [-22.488, -12.33, 14.868], [-19.692, -11.301, 14.615], [-18.61, -10.017, 17.023], [-15.813, -9.021, 17.033], [-13.081, -8.034, 16.99], [-18.051, -7.144, 17.073], [-19.139, -12.878, 17.013], [-16.387, -11.932, 17.051], [-21.352, -10.946, 17.02], [-20.278, -9.649, 19.324], [-17.511, -8.683, 19.324], [-14.744, -7.716, 19.324], [-11.978, -6.75, 19.324], [-20.807, -12.549, 19.324], [-18.04, -11.582, 19.324], [-15.273, -10.616, 19.324], [-16.942, -10.294, 21.676], [-14.175, -9.327, 21.676], [-19.18, -8.361, 21.676], [-16.413, -7.394, 21.676], [-17.471, -13.193, 21.676], [-22.475, -12.226, 21.676], [-19.708, -11.26, 21.676]]}, "run_times": ["search of a film's placings with PET-MAD (64 atoms): 62 s on 16 vCPUs (AMD EPYC).", "r²SCAN+rVV10 relaxation of a slab, 5 runs (28 to 64 atoms): 29 to 122 s each on 16 vCPUs (AMD EPYC, Intel Xeon)."]}